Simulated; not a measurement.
{"formula": "Sr3Ti2O5F4", "space_group": "I4/mmm", "property": "large polarons", "method": {"name": "r²SCAN, by Fröhlich's model and Feynman's solution of it, from the band masses, the Born charges and the vibrations at Γ", "program": "dft", "known_error": "In our tests on six simple semiconductors and halides, the electrons' coupling lay within 20% of the value that follows from measurements in five (listed by Devreese, arXiv:cond-mat/0004497) and was half of it in CuCl (whose measured phonon we took from memory), and holes, edges of d or f bands and compounds of Pb, Bi or Po weren't tested."}, "notes": ["The remaining notes are on the crystal's structure and ground state.", "The gap in r²SCAN is typically 20 to 30% too narrow, by our tests."], "caution": "Some of these results are doubtful; see the notes after them.", "values": {"electron_frohlich_coupling": null, "electron_polaron_binding_meV": null, "electron_polaron_mass_m_e": null, "hole_frohlich_coupling": null, "hole_polaron_binding_meV": null, "hole_polaron_mass_m_e": null, "mean_longitudinal_polar_phonon_meV": null}, "structure": {"cell": {"a": 3.889, "c": 23.202}, "sites": [["Sr", "2a", 0, 0, 0], ["Sr", "4e", 0, 0, 0.186], ["Ti", "4e", 0, 0, 0.4174], ["O", "2b", 0, 0, 0.5], ["O", "8g", 0, 0.5, 0.0845], ["F", "4d", 0, 0.5, 0.25], ["F", "4e", 0, 0, 0.3329]], "relaxed_in": "r²SCAN", "starting_structure": "a calculated one from the Open Quantum Materials Database"}, "ground_state": {"method": "r²SCAN", "program": "dft", "energy_above_hull_meV_per_atom": 53, "magnetic_order": "none"}, "notes_on_the_results": {"notes": ["A vibration at Γ is imaginary, at 165i cm⁻¹, so the crystal would distort. That vibration's kinetic energy is 46% Ti and 44% O. The model can't be solved with that vibration. ε∞, which doesn't depend on the vibrations, is 4.15."]}, "run_times": {"this_property": ["r²SCAN DFPT Γ-point phonons, permittivity and Born charges with their ground state (14 atoms, 100 k-points, further k-points of its own for the field's response): 34 s on 16 vCPUs (AMD EPYC).", "r²SCAN single point with band energies, 4 runs (14 atoms, 49 k-points): from 8 s (bands at 3 k-points) to 15 s (bands at 49 k-points) on 4 vCPUs (AMD EPYC), summing to 45 s.", "Together these used 12 vCPU-minutes."]}}